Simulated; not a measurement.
{"formula": "Pd5Pt5Cu2", "space_group": "C2/m", "property": "electric field gradients and quadrupole couplings", "method": {"name": "r²SCAN", "program": "our DFT code", "known_error": "These runs use's own PAW data, which differ from the ground state's."}, "notes": ["The gradients are for atoms at rest. Vzz is the tensor's principal value of largest size. A coupling is the size of eQVzz/h, for the isotope's tabulated quadrupole moment Q (Stone, IAEA, INDC(NDS)-0833, 2021). A site's number counts its element's sites in the structure's order.", "Spin–orbit coupling is left out, which can move the gradients at and beside Pt. In our tests it moved some heavy elements' by next to nothing, and Bi's in Bi₂Se₃ by over half."], "caution": "Some of these results are doubtful; see the notes after them.", "values": {"sites": {"Pd1": {"Vzz_1e21_V_per_m2": -1.67, "asymmetry": 0.11, "isotope": "105Pd", "quadrupole_coupling_size_MHz": 26.6, "highest_NQR_line_MHz": 7.96}, "Pd2": {"Vzz_1e21_V_per_m2": 1.21, "asymmetry": 0.33, "isotope": "105Pd", "quadrupole_coupling_size_MHz": 19.3, "highest_NQR_line_MHz": 5.68}, "Pd3": {"Vzz_1e21_V_per_m2": 1.55, "asymmetry": 0.4, "isotope": "105Pd", "quadrupole_coupling_size_MHz": 24.8, "highest_NQR_line_MHz": 7.22}, "Pt1": {"Vzz_1e21_V_per_m2": 3.53, "asymmetry": 0.62, "Vzz_axis": "at 31° to its shortest bond (to Pt)"}, "Pt2": {"Vzz_1e21_V_per_m2": -3.17, "asymmetry": 0.7, "Vzz_axis": "at 65° to its shortest bond (to Pd)"}, "Pt3": {"Vzz_1e21_V_per_m2": 4.74, "asymmetry": 0.66, "Vzz_axis": "at 28° to its shortest bond (to Pt)"}, "Cu": {"Vzz_1e21_V_per_m2": -0.62, "asymmetry": 0.97, "isotope": "63Cu", "quadrupole_coupling_size_MHz": 3.31, "highest_NQR_line_MHz": 1.9}}}, "structure": {"cell": {"a": 11.601, "b": 3.878, "c": 8.645, "beta": 116.18}, "sites": [["Pd", "2a", 0, 0, 0], ["Pd", "4i", 0.1637, 0, 0.4986], ["Pd", "4i", 0.2558, 0, 0.2525], ["Pt", "2d", 0, 0.5, 0.5], ["Pt", "4i", 0.3318, 0, 0.9985], ["Pt", "4i", 0.4217, 0, 0.7502], ["Cu", "4i", 0.0837, 0, 0.7514]], "relaxed_in": "r²SCAN", "starting_structure": "a calculated one from the Alexandria database"}, "ground_state": {"method": "r²SCAN", "program": "our DFT code", "energy_above_hull_meV_per_atom": 16, "magnetic_order": "none"}, "notes_on_the_results": {"notes": ["At Pt1, a coarser mesh of k-points changes the gradient by 7%.", "By Löwdin's projections in our DFT code, Pt1's d orbitals hold 9.01 electrons, and dxy + dx²−y² − (dxz + dyz)/2 − dz² is +0.16, with z along the axis of Vzz; Pt2's d orbitals hold 9.01 electrons, and dxy + dx²−y² − (dxz + dyz)/2 − dz² is −0.07, with z along the axis of Vzz; Pt3's d orbitals hold 9.01 electrons, and dxy + dx²−y² − (dxz + dyz)/2 − dz² is +0.14, with z along the axis of Vzz. These counts move charge from anions to cations, so they compare only between sites with like neighbours, and to about 0.03 electron. A positive imbalance makes Vzz more positive, but uneven p orbitals, which aren't counted, often outweigh it.", "The gradient at Pd1, Pd2, Pd3, Pt1, Pt2 and Pt3 is what is left of large parts that cancel. In our repeats of gradients over 0.3 × 10²¹ V/m² that passed our other checks, our DFT code's and VASP's sizes differed by over a quarter at 3 of 36 sites of Pd.", "At Pd1, Pd2, Pd3 and Cu, a coarser mesh of k-points may change the gradient by up to a quarter, or by 0.04 × 10²¹ V/m² where it is small.", "We haven't compared a gradient at Pt1, Pt2 and Pt3 with measurement, so the known error doesn't cover it.", "Where the asymmetry is near 1, Vzz's sign and axis say little."]}, "run_times": {"this_property": ["Our DFT code, r²SCAN single point with electric field gradients (12 atoms, 1,152 k-points): 82 s on 16 vCPUs (Intel Xeon).", "Our DFT code, r²SCAN single point with electric field gradients on a coarser k-mesh as a check (12 atoms, 525 k-points): 95 s on 4 vCPUs (Intel Xeon).", "Our DFT code, r²SCAN single point (12 atoms, 525 k-points): 29 s on 16 vCPUs (AMD EPYC).", "Together these used 36 vCPU-minutes."]}}